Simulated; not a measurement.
{"formula": "SrMg6Zn2", "space_group": "P4/mmm", "property": "electric field gradients and quadrupole couplings", "method": {"name": "r²SCAN", "program": "dft", "known_error": "In our tests on 74 crystals, 83 quadrupole couplings of various elements lay typically 10% from the measured ones, and within 25% four times in five, though small ones can be far off."}, "notes": ["The gradients are for atoms at rest. Vzz is the tensor's principal value of largest size. A coupling is the size of eQVzz/h, for the isotope's tabulated quadrupole moment Q (Stone, IAEA, INDC(NDS)-0833, 2021). A site's number counts its element's sites in the structure's order."], "caution": "Some of these results are doubtful; see the notes after them.", "values": {"sites": {"Sr": {"Vzz_1e21_V_per_m2": 2.01, "asymmetry": 0.0, "isotope": "87Sr", "quadrupole_coupling_size_MHz": 14.9, "highest_NQR_line_MHz": 2.48}, "Mg1": {"Vzz_1e21_V_per_m2": -0.1, "asymmetry": 0.0, "isotope": "25Mg", "quadrupole_coupling_size_MHz": 0.499, "highest_NQR_line_MHz": 0.15}, "Mg2": {"Vzz_1e21_V_per_m2": 0.2, "asymmetry": 0.0, "isotope": "25Mg", "quadrupole_coupling_size_MHz": 0.966, "highest_NQR_line_MHz": 0.29}, "Mg3": {"Vzz_1e21_V_per_m2": -0.47, "asymmetry": 0.96, "isotope": "25Mg", "quadrupole_coupling_size_MHz": 2.27, "highest_NQR_line_MHz": 0.604}, "Zn": {"Vzz_1e21_V_per_m2": -1.13, "asymmetry": 0.0, "Vzz_axis": "along c (towards a neighbouring Zn)", "isotope": "67Zn", "quadrupole_coupling_size_MHz": 3.35, "highest_NQR_line_MHz": 1.0}}}, "structure": {"cell": {"a": 4.526, "c": 10.271}, "sites": [["Sr", "1a", 0, 0, 0], ["Mg", "1b", 0, 0, 0.5], ["Mg", "1d", 0.5, 0.5, 0.5], ["Mg", "4i", 0, 0.5, 0.2844], ["Zn", "2h", 0.5, 0.5, 0.1229]], "relaxed_in": "r²SCAN", "starting_structure": "a calculated one from the Alexandria database"}, "ground_state": {"method": "r²SCAN", "program": "dft", "energy_above_hull_meV_per_atom": 7, "magnetic_order": "none"}, "notes_on_the_results": {"notes": ["At Zn, a coarser mesh of k-points changes the gradient by 7%.", "At Sr, Mg1, Mg2 and Mg3, a coarser mesh of k-points may change the gradient by up to a quarter, or by 0.04 × 10²¹ V/m² where it is small.", "Where the asymmetry is near 1, Vzz's sign and axis say little."]}, "run_times": {"this_property": ["r²SCAN single point with electric field gradients (9 atoms, 1,960 k-points): 13 s on 16 vCPUs (AMD EPYC).", "r²SCAN single point with electric field gradients (9 atoms, 968 k-points): 24 s on 4 vCPUs (AMD EPYC).", "Together these used 5.1 vCPU-minutes."]}}